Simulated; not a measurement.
{"property": "core-level binding energies and their shifts (XPS)", "surface": "amorphous Al₂O₃ with 7.2 F per nm²", "species": "HfCl4 (hafnium tetrachloride), adsorbed whole. Its Hf is bonded to 1 F and 1 O of the surface.", "structure_from": "r²SCAN+rVV10 in our DFT code relaxed it, after a search with a learned potential. It's a structure in which the adsorbate stays whole, but not the lowest. In that functional it lies at -1.55 eV from the clean slab and the free adsorbate.", "series": ["Core levels after adsorption of the compounds MCl4 on amorphous Al₂O₃ with 7.2 F per nm², changing the central atom M", "Core levels after adsorption of HfCl4 on amorphous Al₂O₃, changing how the surface is ended"], "slab": "The slab was cut from a glass that the learned potential PET-MAD-S 1.6 quenched from the melt, and that r²SCAN+rVV10 relaxed to zero stress. Its lower part is held, and carries three split water molecules. That potential placed the water, and annealed the slab, and r²SCAN+rVV10 then chose among several forms. The top's F atoms took the places of the hydroxyls from four split water molecules. Here its cell has 36 Al, 53 O, 8 F, 6 H, Hf and 4 Cl in all, on 1.11 nm², which makes 0.90 of the added species per nm². This is one patch of 1.1 nm² of one glass, whose sites differ from each other and from other patches'. The clean face is metastable, as a rearranged form of a slab of 103 atoms lies about 1.2 eV lower in r²SCAN+rVV10.", "definition": "A binding energy is the energy that takes one electron out of that atom's core shell, with the other electrons relaxed and the nuclei held, as in the main line of an X-ray photoelectron spectrum (XPS). It counts from the clean face's vacuum level, with the substrate's own lines held where they are on the clean face, as spectra are aligned in practice. A measured spectrum counts from the sample's Fermi level, and so lies several eV lower, so it's the distances between the lines here, the substrate's included, that compare with one. A shift is this line less the other, so that a positive one is a higher binding energy. Its initial-state part is the change in the depth of the shell's Kohn–Sham level without a hole, and its final-state part is the rest, which is negative where the hole is better screened. Satellites, multiplets and vibrations are left out.", "method": "Plane-wave PAW DFT in VASP 6.6.1, in r²SCAN, HSE06 and PBEsol, all on that one structure, with a cutoff of 450 eV, real-space projectors, Gaussian smearing of 0.05 eV, the Γ point, and the Coulomb kernel cut off across the vacuum. The PAW files are Al_GW, O, F, H, Hf_sv_GW and Cl_GW. Each energy is the difference of two self-consistent total energies, with and without the hole (ΔSCF). The hole is spherical and has no spin, and the rest of the core is frozen. The runs have no spin. The electron leaves the slab. Our own classical correction turns the thin slab, with a hole in every cell, into a thick solid with one hole. It treats the hole as a charge in a layered dielectric (after Komsa and Pasquarello, Phys. Rev. Lett. 110, 095505, 2013), whose permittivity is the slab's own answer to a field in r²SCAN. With a hole the bands' fillings are held, with few or no empty bands, so VASP's warnings of too few bands and of their order are expected. The energy is minimised until a step gains under 3 meV, or for at most 16 steps (twice, if those still gain over 30), in PBEsol from the ground state's orbitals, and then in each other functional from the last one's. That aims at the state which grows out of the ground state, though where the hole pulls an empty level down, electrons can drift into it. Charges are Bader's, from critic2, and count the hole's own. They're only a rough guide to a shift, since a hole makes its atom's basin swell, and the border between two atoms of one element moves easily. So a species' gain of Bader electrons overstates what the hole draws from the slab, most of all where its atom is bonded to the surface. A bond here is a distance within about 0.4 Å of the sum of two covalent radii.", "scale": "The calculation gives only differences, so each functional is made to match one measured line of each element, which no shift depends on: Hf 4f7/2 at 14.2 eV from the Fermi level in hafnium (as given by the X-Ray Data Booklet), with HSE06 made to match r²SCAN on HfCl4 gas instead; Cl 2p3/2 at 207.39 eV in HCl gas (as given by Beach, 1985); O 1s at 539.9 eV in H2O gas (as given by Ozaki et al., 2016); F 1s at 694.31 eV in HF gas (as given by Beach, 1985); Al 2p3/2 at 72.7 eV from the Fermi level in aluminium (as given by Preobrajenski et al., 2021), with HSE06 made to match r²SCAN on AlCl3 gas instead. ", "known_errors": "Our lab check was on OH, water and small molecules on oxides, half of them on TiO₂. r²SCAN missed 14 measured shifts between two lines of one element in one sample by 0.30 eV on average, or 11% of their mean size (HSE06 by 0.31 eV and PBEsol by 0.29 eV), and by 1.1 at most, and had the right sign in 14 of the 14 of 0.2 eV or more. It missed 4 distances between lines of unlike elements by 0.34 eV on average, or 0.16% (HSE06 by 0.26 eV and PBEsol by 0.53 eV), and by 0.5 at most. That met our own marks. It had no case like this one, with such a species on this sort of substrate, so these values' errors may be larger. A transition metal's own line in a compound is less sure: r²SCAN missed 6 measured shifts of Ti, Cr, Fe and Co between gases by 0.45 eV on average, or 18% (HSE06 by 0.30 eV). The scale of Hf and Al is set in a metallic crystal, and carries over to other materials less well. On such scales r²SCAN's binding energies of gases were off from measurements by -0.1 to +0.1 eV for Sn, -1.2 to -0.3 eV for Ti, -1.1 to -0.3 eV for Cr, +0.3 to +0.4 eV for Fe and +0.2 to +0.9 eV for Co (at most 0.3%), and no other element was tested. A distance between such a line and another element's has that error too, and shifts between like compounds should be surer. On the molecules by which we chose the PAW files, r²SCAN's shifts differed on average from those of all-electron PySCF, whose whole core relaxes, by 0.04 eV for Hf (2%; 3 molecules; 0.25 eV in the final-state part alone), 0.09 eV for Cl (3%; 7 molecules; 0.03 eV in the final-state part alone), 0.03 eV for O (2%; 8 molecules; 0.05 eV in the final-state part alone), 0.03 eV for F (3%; 8 molecules; 0.01 eV in the final-state part alone) and 0.15 eV for Al (6%; 6 molecules; 0.09 eV in the final-state part alone). In tests on a few insulators and semiconductors, a line moved by 0.03 eV on average and 0.16 at most with the holes twice as far apart, at the same coverage (21 holes, in PBEsol); by 0.03 eV on average and 0.10 at most with a thicker slab (9 holes, in PBEsol); by 0.01 eV on average and 0.08 at most with a finer k-mesh (15 holes, in PBEsol); by 0.03 eV on average and 0.13 at most with a cutoff of 600 eV and exact projectors (9 holes, in r²SCAN). Between our thin slabs of one compound, the distance of the substrate's own lines from each other varies by up to about 0.4 eV (0.7 in SrTiO₃). No shift of a surface species from a free molecule was checked against measurements, and such a one also has the error of the face's vacuum level. The lines are for this coverage, and include the field of the species in the other cells. In three PBEsol tests outside metals, a quarter of the coverage moved a line by 0.14 to 0.37 eV, or 14 to 27% of the species' change to the vacuum level. A line also depends on its structure: bonds 0.02 Å shorter moved one molecule's Hf 4f by 0.22 eV.", "substrate": {"about": "Its own lines are of a hole on one atom near the clean slab's middle, which is only 5 Å under its outermost atoms, moved by their initial-state shifts to the mean of that element's atoms there.", "binding_energy_eV": {"Al 2p3/2": {"r²SCAN": 81.18, "HSE06": 81.2, "PBEsol": 80.92}, "O 1s": {"r²SCAN": 537.72, "HSE06": 537.72, "PBEsol": 537.74}}, "standard_deviation_of_those_atoms'_levels_in_r²SCAN_eV": {"Al": 0.41, "O": 0.36}, "electronic_permittivity_in_the_slab's_middle_in_r²SCAN": 2.7, "change_of_the_vacuum_level_from_the_clean_face's_in_r²SCAN_eV": 0.59}, "lines": [{"line": "Hf 4f7/2", "atom": "Hf1", "which_is": "Hf in HfCl4, bonded to 4 Cl, and to F and O of the surface", "atoms_like_it_with_itself": 1, "bond_lengths_ang": {"Cl": [2.32, 2.34, 2.4, 2.45], "surface F": [2.2], "surface O": [2.33]}, "height_over_the_clean_face's_outermost_heavy_atom_ang": 0.1, "binding_energy_eV": {"r²SCAN": 23.32, "HSE06": 23.33, "PBEsol": 22.86}, "shifts": [{"from": "free HfCl4's Hf bonded to 4 Cl", "eV": {"r²SCAN": -0.95, "HSE06": -0.94, "PBEsol": -1.02}, "initial-state_part_in_r²SCAN_eV": -0.06, "final-state_part_in_r²SCAN_eV": -0.89}], "in_r²SCAN": {"bader_charge_without_and_with_the_hole_e": [2.47, 2.49], "species'_gain_of_bader_electrons_with_the_hole": 0.2, "correction_for_the_hole's_images_already_included_eV": 3.02}}, {"line": "Cl 2p3/2", "atom": "Cl2", "which_is": "Cl in HfCl4, bonded to Hf", "atoms_like_it_with_itself": 4, "bond_lengths_ang": {"Hf": [2.34]}, "height_over_the_clean_face's_outermost_heavy_atom_ang": 0.3, "binding_energy_eV": {"r²SCAN": 204.59, "HSE06": 204.6, "PBEsol": 204.59}, "shifts": [{"from": "free HfCl4's Cl bonded to Hf", "eV": {"r²SCAN": -1.54, "HSE06": -1.55, "PBEsol": -1.55}, "initial-state_part_in_r²SCAN_eV": -0.65, "final-state_part_in_r²SCAN_eV": -0.89}], "in_r²SCAN": {"bader_charge_without_and_with_the_hole_e": [-0.61, 0.09], "species'_gain_of_bader_electrons_with_the_hole": 0.12, "range_of_the_like_atoms'_initial-state_shifts_from_this_one_eV": [-0.21, 0.24], "correction_for_the_hole's_images_already_included_eV": 3.01}}, {"line": "O 1s", "atom": "O3", "which_is": "surface O bonded to 2 Al, and to Hf of the species", "atoms_like_it_with_itself": 1, "bond_lengths_ang": {"Al": [1.74, 1.75], "species Hf": [2.33]}, "height_over_the_clean_face's_outermost_heavy_atom_ang": -2.1, "binding_energy_eV": {"r²SCAN": 537.54, "HSE06": 537.53, "PBEsol": 537.51}, "shifts": [{"from": "the substrate's own line", "eV": {"r²SCAN": -0.18, "HSE06": -0.19, "PBEsol": -0.23}, "initial-state_part_in_r²SCAN_eV": -0.08, "final-state_part_in_r²SCAN_eV": -0.1}], "in_r²SCAN": {"bader_charge_without_and_with_the_hole_e": [-1.61, -0.92], "correction_for_the_hole's_images_already_included_eV": 2.79}}, {"line": "F 1s", "atom": "F4", "which_is": "surface F bonded to Al, and to Hf of the species", "atoms_like_it_with_itself": 1, "bond_lengths_ang": {"Al": [1.7], "species Hf": [2.2]}, "height_over_the_clean_face's_outermost_heavy_atom_ang": -0.2, "binding_energy_eV": {"r²SCAN": 692.62, "HSE06": 692.56, "PBEsol": 692.49}, "in_r²SCAN": {"bader_charge_without_and_with_the_hole_e": [-0.84, -0.04], "correction_for_the_hole's_images_already_included_eV": 2.92}}], "agreement_of_the_functionals": {"shifts_whose_sign_they_agree_on": 3, "shifts_whose_sign_they_disagree_on": 0, "their_mean_span": "0.05 eV, or 5% of the shifts' mean size"}, "clean_face's_top_atoms'_binding_energies_in_r²SCAN_eV": ["F bonded to 2 Al, 0.0 Å deep: 692.31", "F bonded to 2 Al, 1.3 Å deep: 693.33", "O bonded to 3 Al, 2.1 Å deep: 537.58", "O bonded to 3 Al, 2.3 Å deep: 538.76", "F bonded to Al, 0.5 Å deep: 690.53", "F bonded to Al, 1.5 Å deep: 691.86"], "structure": {"about": "In Å, with z along the outward normal. The atoms with lines are numbered, and the rest of the species and the slab's nearest atoms follow.", "cell_ang": [[10.363, 0.0, 0.0], [-0.074, 10.699, 0.0], [0.0, 0.0, 24.0]], "atoms": ["Hf1 0.00 0.00 0.00", "Cl2 2.32 -0.21 0.18", "O3 0.42 0.45 -2.25", "F4 -2.17 0.05 -0.35", "Cl -0.48 -0.42 2.23", "Cl -0.57 -2.20 -0.91", "Cl -0.35 2.38 0.00", "Al -3.53 -0.57 -1.17", "Al -0.17 1.98 -2.82", "Al 1.08 -0.91 -3.12", "O -4.12 0.90 -1.93", "F -2.03 -0.23 -3.32", "F 1.87 -2.26 -2.31", "F -4.60 -1.42 -0.17", "O -0.13 -1.77 -4.03", "Al -1.95 -2.04 -3.46", "O 2.60 -0.48 -3.94", "O 1.11 3.27 -2.46", "O -1.90 2.19 -2.82", "O 0.11 2.31 -4.64", "O -3.36 -2.01 -2.25", "F 1.26 -4.69 -1.67", "F -1.31 4.63 -2.12", "O -1.40 -3.75 -3.67", "O 3.75 1.50 -2.27", "Al 2.77 2.83 -2.92", "O -6.02 -1.50 -2.27", "Al -3.23 1.05 -3.59"]}, "run_times": ["the ground state of a slab in VASP, in PBEsol and then r²SCAN and then HSE06, with its answer to a field (108 atoms): 729 s on 16 vCPUs (Intel Xeon).", "a core hole of a slab in VASP, in PBEsol and then r²SCAN and then HSE06, 4 runs (108 atoms): 532 to 902 s each on 16 vCPUs (AMD EPYC)."]}